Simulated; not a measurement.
{"formula": "Rb2UBr2Cl4", "space_group": "C2/m", "property": "effective masses", "method": {"name": "r²SCAN+U without spin–orbit coupling or phonons, as the bare bands' conductivity masses, averaged over each edge's carriers at 300 K", "program": "The DFT code and BoltzTraP2 26.3.1"}, "notes": ["A carrier's mass is the harmonic mean over directions.", "The distance to the next band is the least at one k-point, among the states within 0.1 eV of the edge.", "A density-of-states mass is that of one band with both spins which would hold as many carriers.", "The moments are held in their order, which a real crystal may have lost at 300 K. Another order, even of nearly the same energy, can halve or double a heavy mass.", "Values are capped at 50 mₑ. A heavier mass is only rough, and the interpolation's noise can make it far too light.", "These masses can depend strongly on the U, and with the same U two codes differed by a quarter in one of our tests. Real carriers in such a crystal may hop as small polarons, which are left out.", "In reality an actinide's 5f bands are much changed by spin–orbit coupling and by correlation, which are left out, so the figures for any edge that is made of them are only a rough guide.", "Coordinates of k are in the reciprocal axes of the conventional cell.", "The remaining notes are on the crystal's structure and ground state.", "The ground state's moments on uranium are the spins alone, without the orbital moments that spin–orbit coupling brings. The real moments on uranium, and their order, may be quite different, or they may vanish.", "An order of f orbitals can distort a crystal far more here than it really does.", "In our tests on UO₂, CeO₂ and CeF₃, the gap in r²SCAN+U was about 1 to 3 eV too narrow (against the measured gaps in Chen and Kaltsoyannis, J. Phys. Chem. C 126, 11426, 2022; Lukens et al., Chemical Science, 2023; and Itoh et al., Journal of Luminescence, 2009).", "With spin–orbit coupling a gap in r²SCAN+U is usually too narrow, so it needn't be nearer the real one than the gap without.", "r²SCAN+U can choose the wrong magnetic order, or give one to a crystal that really has none."], "caution": "Some of these results are doubtful; see the notes after them.", "values": {"electron_mass_mₑ": 14, "electron_masses_by_direction_mₑ": {"along b": 5.9, "at 8° from c": 37, "at 8° from the normal to the bc plane": "over 50"}, "electron_density_of_states_mass_mₑ": 11, "effective_density_of_conduction_states_at_300_K_per_cm3": 8.9e+20, "conduction_bottom_at": "near k = (0.05, 0.52, −0.01)", "distance_to_the_next_conduction_band_of_its_spin_eV": 0.0, "distance_to_the_conduction_bottom_of_the_other_spin_eV": 0.93, "hole_mass_mₑ": 19, "hole_masses_by_direction_mₑ": {"at 5° from a": 12, "along b": 22, "at 5° from the normal to the ab plane": 46}, "hole_density_of_states_mass_mₑ": 7.6, "effective_density_of_valence_states_at_300_K_per_cm3": 5.2e+20, "valence_top_at": "zone-boundary point k = (0, 0, 0.5)", "distance_to_the_next_valence_band_of_its_spin_eV": 0.02, "distance_to_the_valence_top_of_the_other_spin_eV": 1.27}, "structure": {"cell": {"a": 13.295, "b": 7.411, "c": 7.643, "beta": 124.1}, "sites": [["Rb", "4i", 0.2429, 0, 0.7167], ["U", "2a", 0, 0, 0], ["Br", "4i", 0.2513, 0, 0.1826], ["Cl", "8j", 0.0366, 0.2464, 0.276]], "relaxed_in": "r²SCAN+U (U = 1 eV on uranium)", "starting_structure": "a calculated one from the Alexandria database"}, "ground_state": {"method": "r²SCAN+U", "program": "dft", "energy_above_hull_meV_per_atom": 3, "magnetic_order": "ferromagnetic", "kind_of_order_is_decided_in_this_method": false}, "notes_on_the_results": {"notes": ["Electrons, whose edge lies at a point near k = (0.05, 0.52, −0.01): 5.93 mₑ along b, 37.4 at 8° from c and 76 at 8° from the normal to the bc plane, with a harmonic mean of 14.4. Their density-of-states mass, that of one band with both spins which would hold as many carriers as all their valleys do, is 10.8 mₑ. At the edge's own wavevector, the next band of its spin lies 0.15 eV higher. Among the states within 0.1 eV of the edge, that vertical distance falls to zero. The other spin's edge lies about 0.93 eV higher.", "HSE06 puts the conduction bottom at zone-boundary point k = (0.5, 0.5, 0), so the electrons' masses may differ from these.", "HSE06 puts the valence top at Γ, so the holes' masses may differ from these.", "The gap of these bands, 1.85 eV, is well under HSE06's, 3.17, so their edges may be other states than the real ones, or have other shapes.", "The remaining notes are on the crystal's structure and ground state.", "The crystal's relaxation moved far from the starting structure.", "The crystal's relaxation began in space group I4/mmm with 9 atoms in the primitive cell, and didn't keep that symmetry.", "The magnetic order is undecided, since the lowest states are too close to rank with confidence. The spins lie 7.4 Å or more apart and hardly couple, so they would be paramagnetic at all but the lowest temperatures.", "The gap depends on the order: in r²SCAN+U and on the same k-points, another state, with opposed spins and no net moment, has a gap that is 0.07 eV wider."], "on_the_method": {"known_error": "We have no test on magnets or on bands as narrow as its electrons' and holes', whose masses depend strongly on the functional and the U, and whose real carriers often hop as small polarons."}}, "run_times": {"this_property": ["r²SCAN+U single point with band energies, 5 runs (9 atoms, 128 k-points, spin-polarised): from 28 s (bands at 1 k-point) to 78 s (bands at 320 k-points) on 16 vCPUs (Intel Xeon), summing to 4.7 min.", "BoltzTraP2, band interpolation and Boltzmann transport (9 atoms, 5 bands, 303 irreducible k-points): 3 s on 4 vCPUs (AMD EPYC).", "Together these used 76 vCPU-minutes."]}}